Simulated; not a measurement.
{"material": "amorphous SiO₂/largely crystalline HfO₂ with an oxide layer of 50% Po and 50% Zr", "family": "dipole layers between amorphous silica and largely crystalline hafnia", "design": {"dopant": "Zr", "codopant": "Po", "share": 50}, "added_cations_1e14_per_cm2": {"Po": 3.63, "Zr": 3.63}, "method": "Learned potentials made this structure. NEP89 quenched the two films, and PET-MAD relaxed them, and then, with every mass set to 25 u, melted the middle of the stack at 5000 K, held it at 3200 K for 4.5 ps, cooled it to 1400 K in 9 ps and then to 100 K, and relaxed it. r²SCAN at 500 eV (PAW, Γ point, dipole correction) then relaxed it for up to 12 steps, towards 0.12 eV/Å. Atoms tagged 0 stayed where the potentials put them, and those tagged 2 moved as one body. The undoped stacks' and crystalline oxides' values were calculated beforehand in the DFT code, with the same PAW files. A threshold shift is the vacuum step of a blank, which is the same stack with a layer of HfO₂, less this stack's.", "check_against_measurements": "This method missed its check: for six elements, differences between mean shifts were 0.32 V off, where 0.25 was allowed and predicting no change gives 0.44. That supports a large change's direction, and not its size. The other quantities are unchecked. No measured shift was compared for Po. No measured shift was compared for Zr.", "limits": "There is no silicon channel, gate metal or fixed charge, and the layer was put at the interface by hand. The potentials have no explicit long-range electrostatics. PET-MAD's energies favour large dipoles more than r²SCAN's do, so it probably exaggerates differences between layers. The slab's free faces can set its gap. The melt's height is fixed by an assumed volume for each oxide, which the added thickness mostly repeats.", "note": "This is one small glass. Its step scatters from glass to glass by 0.6 to 1.2 V, depending on the layer, so only the mean of many is a prediction. A state's shares are as the DFT code divides it among the atoms, and another division would give other shares.", "zero_of_the_shifts": "The blank only adds HfO₂ to HfO₂, which should shift nothing, yet its vacuum step lies 0.26 ± 0.05 V from that of the stack with no layer, for an unknown cause. So the zero of these shifts is unsure by about that much, and those from the blank were mostly more negative than the measured ones.", "threshold_shift_of_all_cells_V": {"mean": -0.656, "standard_error": 0.065, "cells": 125, "mean_from_the_stack_with_no_layer": -0.385}, "r2SCAN": {"vacuum_step_hafnia_less_silica_eV": -1.504, "slab_gap_eV": 3.601, "highest_filled_state_shares": {"O": 0.85, "Si": 0.0, "Hf": 0.03, "Zr": 0.01, "Po": 0.1}, "lowest_empty_state_shares": {"O": 0.49, "Si": 0.03, "Hf": 0.03, "Zr": 0.02, "Po": 0.43}, "threshold_shift_V": -0.04, "largest_force_left_eV_per_angstrom": 0.104, "dopants": {"Po": {"effective_coordination_number": 3.74, "oxygen_bond_angstrom": 2.098, "share_of_its_oxygens_on_Si": 0.31, "share_of_its_oxygens_on_Hf": 0.5}, "Zr": {"effective_coordination_number": 5.24, "oxygen_bond_angstrom": 2.071, "share_of_its_oxygens_on_Si": 0.14, "share_of_its_oxygens_on_Hf": 0.73}}, "Si_O_Si_bridges": 40, "oxygens_on_one_Si": 16, "O_O_bonds": 0}, "structure_from_the_learned_potentials": {"cell_angstrom": [10.5, 10.5, 30.0], "elements": "O Si Si Si O O O Si O O O O O O O Si O O Si Si O O Si O O Si O O Si O Si O Si O Si O O O Si O O O O O Si Si O O O Si O O O O Si O O Si O O O O O Si O Si O Si Si Si O O O O O Hf O Hf O O Hf Hf Hf Hf Hf O O O Hf O O O O Hf O Hf O O O O O O O O O O O O O Hf O Hf Hf O Hf Hf O O O O Hf Hf O O O Hf O O Hf O Hf Hf Hf O O O Hf O O O O Hf O O Zr O Po O O Zr O Po O Zr Zr O Po O O O O O O O Po O O O", "tags": "111010100110101011000100100011101000011111101111011010101000010100111010111121111111212121222221221212221222122122211111211122211122221122122121111111111111111111111111", "positions_angstrom": [[1.02, 9.374, 12.608], [6.058, 8.766, 10.612], [0.825, 7.794, 12.394], [6.634, 8.382, 7.741], [6.932, 8.736, 11.991], [3.826, 2.789, 9.056], [7.216, 1.116, 10.851], [9.465, 2.589, 8.509], [0.504, 2.255, 8.045], [8.297, 2.886, 16.599], [10.229, 7.653, 11.197], [0.215, 10.23, 8.002], [5.746, 6.904, 13.563], [9.564, 5.928, 6.322], [5.117, 10.088, 10.82], [0.152, 10.073, 6.367], [2.476, 2.963, 11.386], [6.588, 5.132, 11.768], [8.408, 1.641, 6.072], [4.251, 2.934, 7.516], [5.741, 6.997, 7.743], [0.828, 4.274, 12.992], [5.97, 5.375, 7.664], [7.142, 5.053, 6.6], [5.546, 7.202, 10.464], [5.689, 0.572, 6.334], [8.088, 7.968, 7.198], [10.138, 7.206, 8.632], [2.015, 1.405, 11.679], [2.163, 6.952, 12.112], [6.567, 5.911, 10.344], [8.391, 1.663, 7.707], [3.875, 3.328, 10.555], [6.766, 9.087, 9.183], [2.854, 0.858, 6.38], [1.548, 0.157, 5.708], [4.211, 0.313, 5.664], [1.446, 0.847, 10.241], [9.437, 6.989, 14.722], [7.086, 5.417, 16.874], [3.776, 4.902, 10.804], [9.238, 0.234, 12.188], [10.106, 5.14, 10.586], [4.683, 4.481, 7.217], [0.064, 0.051, 13.178], [2.533, 6.815, 16.105], [4.626, 4.201, 16.799], [9.425, 2.162, 10.074], [3.076, 2.492, 6.455], [5.836, 5.293, 13.241], [8.021, 6.614, 10.1], [6.43, 4.784, 9.1], [8.262, 7.271, 13.649], [9.149, 4.119, 8.112], [6.872, 8.062, 13.462], [2.651, 0.53, 7.99], [2.177, 5.863, 17.451], [9.586, 7.378, 7.098], [9.504, 0.503, 5.674], [8.792, 3.213, 5.673], [6.974, 1.133, 5.483], [5.898, 0.848, 13.089], [6.045, 9.573, 6.828], [5.719, 0.972, 11.477], [5.433, 1.809, 7.371], [8.686, 4.574, 6.618], [3.291, 0.75, 12.388], [8.668, 1.538, 11.367], [9.647, 6.639, 10.078], [1.196, 0.878, 8.624], [8.684, 2.731, 12.492], [10.424, 8.464, 6.201], [8.441, 3.015, 20.806], [1.538, 8.13, 16.185], [1.333, 2.588, 20.797], [3.325, 9.398, 16.946], [10.149, 1.292, 22.701], [1.388, 6.692, 19.147], [4.867, 7.845, 20.887], [9.881, 0.101, 18.814], [3.162, 3.747, 20.25], [10.299, 3.926, 20.377], [10.201, 9.11, 20.302], [6.556, 8.898, 20.339], [6.649, 5.071, 24.09], [1.31, 7.854, 20.868], [4.9, 9.023, 24.454], [2.547, 3.062, 18.404], [4.9, 7.655, 22.984], [3.207, 0.71, 19.367], [3.144, 3.82, 22.504], [6.648, 6.539, 22.695], [10.152, 3.82, 22.507], [10.148, 5.069, 24.093], [3.146, 1.291, 22.699], [2.637, 3.902, 16.394], [4.896, 3.774, 24.455], [1.401, 9.02, 24.456], [7.187, 0.232, 19.432], [10.148, 6.539, 22.7], [4.704, 4.886, 19.846], [1.401, 3.773, 24.467], [1.398, 0.962, 24.516], [8.398, 0.966, 24.515], [4.368, 4.683, 13.349], [8.395, 6.218, 24.514], [6.656, 3.818, 22.507], [4.9, 0.964, 24.508], [10.173, 5.5, 19.177], [4.899, 2.405, 22.983], [6.656, 9.068, 22.501], [2.628, 5.09, 12.531], [1.398, 7.654, 22.981], [1.397, 6.216, 24.514], [8.399, 7.656, 22.982], [10.367, 9.376, 16.796], [6.752, 9.199, 14.644], [7.169, 5.513, 19.548], [2.892, 8.289, 18.799], [1.278, 10.375, 20.522], [10.149, 10.316, 24.087], [3.189, 9.384, 20.442], [4.878, 2.531, 20.798], [1.537, 0.054, 17.271], [3.15, 6.54, 22.699], [6.651, 10.32, 24.086], [10.151, 9.069, 22.5], [8.437, 8.229, 20.854], [8.372, 1.439, 18.283], [6.599, 8.075, 18.535], [1.398, 2.407, 22.99], [8.401, 2.409, 22.988], [3.148, 10.316, 24.086], [8.404, 3.774, 24.465], [6.004, 1.614, 15.533], [0.243, 7.178, 13.783], [3.148, 5.069, 24.091], [6.652, 1.291, 22.696], [9.324, 7.843, 16.043], [4.9, 6.216, 24.517], [8.402, 9.023, 24.457], [5.242, 1.051, 19.134], [3.148, 9.068, 22.499], [1.763, 5.15, 20.434], [4.107, 1.093, 14.224], [3.969, 7.531, 16.352], [7.618, 0.553, 14.754], [0.642, 3.522, 16.307], [6.733, 4.41, 14.249], [6.341, 3.683, 16.061], [0.041, 8.161, 18.543], [5.756, 6.277, 18.218], [0.86, 1.423, 12.822], [6.55, 3.856, 20.348], [1.308, 1.266, 18.957], [10.126, 10.276, 14.706], [9.56, 4.527, 16.967], [4.898, 10.413, 17.585], [2.475, 5.608, 15.018], [10.045, 2.686, 18.733], [3.13, 2.576, 15.05], [3.496, 10.048, 15.096], [5.058, 2.428, 11.194], [5.042, 10.273, 20.648], [9.45, 4.644, 12.56], [9.414, 5.371, 15.014], [6.578, 2.617, 18.618], [8.441, 0.147, 16.7]]}, "structure_after_r2SCAN": {"cell_angstrom": [10.5, 10.5, 30.0], "elements": "O Si Si Si O O O Si O O O O O O O Si O O Si Si O O Si O O Si O O Si O Si O Si O Si O O O Si O O O O O Si Si O O O Si O O O O Si O O Si O O O O O Si O Si O Si Si Si O O O O O Hf O Hf O O Hf Hf Hf Hf Hf O O O Hf O O O O Hf O Hf O O O O O O O O O O O O O Hf O Hf Hf O Hf Hf O O O O Hf Hf O O O Hf O O Hf O Hf Hf Hf O O O Hf O O O O Hf O O Zr O Po O O Zr O Po O Zr Zr O Po O O O O O O O Po O O O", "tags": "111010100110101011000100100011101000011111101111011010101000010100111010111121111111212121222221221212221222122122211111211122211122221122122121111111111111111111111111", "positions_angstrom": [[0.998, 9.358, 12.582], [6.006, 8.769, 10.578], [0.781, 7.786, 12.332], [6.634, 8.382, 7.741], [6.846, 8.747, 11.97], [3.826, 2.789, 9.056], [7.177, 1.132, 10.804], [9.465, 2.589, 8.509], [0.504, 2.255, 8.045], [8.156, 2.814, 16.454], [10.176, 7.689, 11.154], [0.215, 10.23, 8.002], [5.666, 6.883, 13.556], [9.564, 5.928, 6.322], [5.067, 10.099, 10.747], [0.152, 10.073, 6.367], [2.436, 2.961, 11.347], [6.546, 5.142, 11.76], [8.408, 1.641, 6.072], [4.251, 2.934, 7.516], [5.741, 6.997, 7.743], [0.772, 4.231, 12.929], [5.97, 5.375, 7.664], [7.142, 5.053, 6.6], [5.5, 7.203, 10.436], [5.689, 0.572, 6.334], [8.088, 7.968, 7.198], [10.138, 7.206, 8.632], [1.978, 1.409, 11.653], [2.11, 6.933, 12.054], [6.533, 5.92, 10.335], [8.391, 1.663, 7.707], [3.853, 3.338, 10.55], [6.766, 9.087, 9.183], [2.854, 0.858, 6.38], [1.548, 0.157, 5.708], [4.211, 0.313, 5.664], [1.404, 0.826, 10.237], [9.346, 6.947, 14.605], [6.985, 5.325, 16.837], [3.757, 4.909, 10.805], [9.204, 0.214, 12.112], [10.08, 5.161, 10.588], [4.683, 4.481, 7.217], [0.016, 0.03, 13.107], [2.382, 6.802, 15.972], [4.467, 4.307, 16.721], [9.407, 2.202, 10.079], [3.076, 2.492, 6.455], [5.778, 5.269, 13.225], [7.988, 6.617, 10.093], [6.43, 4.784, 9.1], [8.179, 7.232, 13.528], [9.149, 4.119, 8.112], [6.789, 8.043, 13.424], [2.651, 0.53, 7.99], [1.978, 5.846, 17.298], [9.586, 7.378, 7.098], [9.504, 0.503, 5.674], [8.792, 3.213, 5.673], [6.974, 1.133, 5.483], [5.863, 0.794, 13.03], [6.045, 9.573, 6.828], [5.68, 0.97, 11.422], [5.433, 1.809, 7.371], [8.686, 4.574, 6.618], [3.265, 0.744, 12.326], [8.628, 1.538, 11.334], [9.614, 6.641, 10.06], [1.196, 0.878, 8.624], [8.653, 2.694, 12.495], [10.424, 8.464, 6.201], [8.216, 3.007, 20.611], [1.38, 8.107, 16.047], [1.113, 2.616, 20.624], [3.138, 9.399, 16.822], [9.917, 1.322, 22.533], [1.158, 6.727, 18.962], [4.64, 7.872, 20.706], [9.678, 0.17, 18.762], [2.95, 3.809, 20.105], [10.087, 3.961, 20.206], [9.989, 9.145, 20.173], [6.343, 8.921, 20.163], [6.417, 5.101, 23.921], [1.069, 7.852, 20.7], [4.668, 9.053, 24.286], [2.405, 3.041, 18.271], [4.668, 7.685, 22.815], [3.0, 0.66, 19.165], [2.912, 3.85, 22.335], [6.417, 6.568, 22.527], [9.92, 3.85, 22.338], [9.916, 5.099, 23.924], [2.915, 1.321, 22.53], [2.504, 3.879, 16.286], [4.664, 3.803, 24.286], [1.169, 9.049, 24.287], [6.954, 0.26, 19.256], [9.916, 6.569, 22.531], [4.475, 4.933, 19.646], [1.169, 3.802, 24.298], [1.166, 0.992, 24.348], [8.167, 0.996, 24.347], [4.315, 4.645, 13.336], [8.163, 6.247, 24.345], [6.424, 3.848, 22.338], [4.668, 0.994, 24.34], [9.948, 5.485, 18.923], [4.667, 2.435, 22.814], [6.424, 9.098, 22.332], [2.568, 5.086, 12.527], [1.166, 7.684, 22.812], [1.166, 6.246, 24.345], [8.167, 7.686, 22.813], [10.176, 9.372, 16.656], [6.703, 9.179, 14.597], [6.938, 5.562, 19.484], [2.667, 8.279, 18.646], [1.095, 10.385, 20.396], [9.917, 10.346, 23.918], [2.995, 9.379, 20.288], [4.645, 2.568, 20.62], [1.324, 0.032, 17.144], [2.918, 6.57, 22.531], [6.419, 10.349, 23.917], [9.919, 9.098, 22.331], [8.218, 8.26, 20.688], [8.183, 1.456, 18.158], [6.367, 8.097, 18.369], [1.166, 2.437, 22.822], [8.169, 2.439, 22.82], [2.916, 10.346, 23.917], [8.172, 3.804, 24.296], [5.913, 1.57, 15.449], [0.161, 7.138, 13.688], [2.916, 5.098, 23.922], [6.42, 1.32, 22.527], [9.193, 7.784, 15.932], [4.668, 6.246, 24.348], [8.17, 9.052, 24.288], [5.018, 1.075, 18.959], [2.916, 9.098, 22.33], [1.5, 5.173, 20.25], [4.062, 1.036, 14.166], [3.81, 7.518, 16.263], [7.533, 0.545, 14.665], [0.53, 3.514, 16.175], [6.674, 4.386, 14.234], [6.16, 3.637, 16.024], [-0.183, 8.192, 18.406], [5.586, 6.276, 18.059], [0.828, 1.403, 12.8], [6.331, 3.877, 20.189], [1.114, 1.262, 18.842], [10.006, 10.252, 14.612], [9.413, 4.467, 16.828], [4.709, 10.456, 17.393], [2.364, 5.603, 14.866], [9.856, 2.737, 18.56], [3.115, 2.533, 15.008], [3.323, 10.002, 14.96], [5.029, 2.443, 11.21], [4.829, 10.303, 20.476], [9.41, 4.608, 12.515], [9.334, 5.332, 14.872], [6.355, 2.659, 18.412], [8.315, 0.112, 16.601]]}, "run_times": ["melt and quench of 2 cells with the learned potential PET-MAD, 64 runs (168 atoms): 2,238 to 5,325 s each on 4 vCPUs (AMD EPYC, Intel Xeon).", "r²SCAN relaxation, 127 runs (168 atoms): 553 to 5,381 s each on 16 vCPUs (AMD EPYC, Intel Xeon).", "HSE06 single point, 4 runs (168 atoms): 785 to 1,457 s each on 16 vCPUs (AMD EPYC, Intel Xeon)."]}